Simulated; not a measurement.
{"formula": "CaCo4Sn4Ge2", "space_group": "I-42m", "property": "Bader charges", "method": {"name": "r²SCAN, with Bader's analysis of the density", "program": "our DFT code", "known_error": "In our tests on over 100 crystals, our DFT code's and VASP's mean charges of an element differed by 0.01 e in the median, and by about 0.3 e at most, in perchlorates, where our DFT code's match a calculation with all the electrons."}, "notes": ["A Bader charge is not an oxidation state: in a salt it's usually smaller, and in an alloy it also counts how the atoms share the space.", "Our own script averages the atoms' charges, and gives any maximum of the density on a bond between two like atoms of a non-metal or metalloid to those atoms.", "Electrons between the atoms, as in an electride, count as an atom's unless the density has a maximum there.", "The values leave out spin–orbit coupling.", "The remaining notes are on the crystal's structure and ground state.", "r²SCAN puts the magnetic metals Cr, Fe and Co too low in energy beside many of their compounds, so one that has been made can seem unstable, most of all where that element is among its competing phases. r²SCAN puts grey tin, the reference for Sn, about 0.1 eV per atom too far below white tin, the metal (against the real difference in Mehl et al., arXiv:2010.07168). So a metal's formation energy can be about 0.1 eV too high for each Sn atom, as our fit to measured intermetallics also finds, with a wide scatter. That changes its energy above the hull only where elemental Sn is a competing phase."], "caution": "The crystal's structure or ground state is in some doubt; see the notes after the results.", "values": {"mean_charges_e": {"Ca": 1.34, "Co": -0.42, "Sn": 0.18, "Ge": -0.19}, "mean_basin_volumes_Å3": {"Ca": 12.9, "Co": 13.6, "Sn": 21.7, "Ge": 18.7}}, "structure": {"cell": {"a": 6.377, "c": 9.416}, "sites": [["Ca", "2a", 0, 0, 0], ["Co", "8i", 0.1766, 0.1766, 0.4293], ["Sn", "8i", 0.1781, 0.1781, 0.7051], ["Ge", "4c", 0, 0.5, 0]], "relaxed_in": "r²SCAN", "starting_structure": "a calculated one from the Open Quantum Materials Database"}, "ground_state": {"method": "r²SCAN", "program": "our DFT code", "energy_above_hull_meV_per_atom": 66, "magnetic_order": "ferromagnetic", "kind_of_order_is_decided_in_this_method": false}, "notes_on_the_results": {"notes": ["The remaining notes are on the crystal's structure and ground state.", "The magnetic order is undecided, since the lowest states are too close to rank with confidence. DFT often gives a metal weak moments that the real one lacks, so this one's may not be real."]}, "run_times": {"this_property": ["Our DFT code, r²SCAN single point with Bader charges (11 atoms, 8×8×8 k-mesh, spin-polarised): 68 s on 16 vCPUs (AMD EPYC)."]}}